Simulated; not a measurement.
{"formula": "La2Si2O7", "space_group": "P-1", "property": "barrier to an ion's migration", "of": {"ion": "La", "charge": 3, "mechanism": "vacancy", "path": "the easiest"}, "method": {"name": "HSE06 in a supercell, on paths from nudged elastic bands in the learned potential PET-MAD", "program": "The DFT code, with UPET 0.3.1 and ASE 3.30 for the paths", "known_error": "In our tests on 21 barriers of charged defects in insulators, nearly all of them vacancies, HSE06 missed the measured one by 0.16 eV on average and was too low in 17, where r²SCAN missed by 0.13 eV; none of those had a charge of over 2, for which supercells err more; the highest of those barriers is about 2.7 eV."}, "notes": ["The barrier is the least energy, above the lowest form of one isolated vacancy, at which the hops that were found join into an endless path. The energy to make the vacancy, its binding to other defects, and zero-point motion are left out.", "The supercell has 88 atoms and repeats every 9.6 Å, with the crystal's lattice held. The vacancy is made by removing La³⁺, against a uniform background charge, so no polaron goes with it. A real vacancy may take a lower charge than that. The lattice is r²SCAN's, and HSE06's own could give another barrier. The potential has no notion of charge, so its own energies may be those of another charge.", "The potential's own figures come from structures that the learned potential PET-MAD relaxed and DFT didn't. The potential was trained on r²SCAN, and has no notion of charge.", "HSE06 samples the supercell's whole zone with one special k-point.", "Within one search, any second potential only recalculates the energies, with no atom moved, and its figures aren't given here.", "An element's sites are numbered in the order in which the structure lists them.", "The search follows a limited number of forms and hops, and can miss a lower path.", "Fixed settings of the search for hops, unless a run says otherwise: BFGS relaxes the defect's forms to 0.015 eV/Å or for 150 steps, whichever comes first. Each hop is first relaxed halfway along, in up to 5 of the roomiest ways past the atoms in between. Only hops that may bear on a barrier, and a few more, get a band, by one of those ways. Another way gets one only if its middle lies below that band's top, so a lower way can be missed. A band starts with 5 to 9 images between its ends, and has springs of 1 eV/Å² and the improved tangent. FIRE moves it to 0.3 eV/Å or for 25 steps, and then, with its top image climbing and looser limits for the others, to 0.04 eV/Å or for 80 steps. A band that passes a resting place is split there. A top image that hasn't settled is then moved on its own, by BFGS. A hop is given up if its ends relax to other places, if over 0.12 eV/Å is left on its top image, or if an atom jumps over 2.2 Å between images. In a larger cell BFGS relaxes each form and saddle to 0.01 eV/Å or for 110 steps, with a saddle kept from moving along its band. Any band still running 120 minutes into the search is stopped, and so is any relaxation at 180 minutes.", "Fixed settings of DFT's correction of a hop: it takes up to 10 quasi-Newton steps, which start from the potential's force constants and move no atom over 0.2 Å. They end once the next is predicted to change the energy by under 0.02 eV, or 0.06 after the last that is allowed, and that change is added. A saddle whose first forces reach 0.15 eV/Å (rms) is also tested by a step off it, if any step is left. HSE06 takes its own such steps after the semilocal functional's, from that one's geometry and force constants wherever it has settled the cell.", "The remaining notes are on the crystal's structure and ground state.", "The gap in r²SCAN is typically 20 to 30% too narrow, by our tests."], "caution": "Some of these results are doubtful; see the notes after them.", "structure": {"cell": {"a": 6.82, "b": 6.875, "c": 12.517, "alpha": 82.84, "beta": 88.3, "gamma": 88.88}, "sites": [["La", "2i", 0.0809, 0.3337, 0.1558], ["La", "2i", 0.2377, 0.7152, 0.3517], ["La", "2i", 0.3226, 0.2631, 0.8615], ["La", "2i", 0.3692, 0.8671, 0.6394], ["Si", "2i", 0.1625, 0.8141, 0.0885], ["Si", "2i", 0.1634, 0.1942, 0.4118], ["Si", "2i", 0.2268, 0.3956, 0.6068], ["Si", "2i", 0.4302, 0.7844, 0.8962], ["O", "2i", 0.0037, 0.3266, 0.9517], ["O", "2i", 0.0182, 0.8663, 0.6546], ["O", "2i", 0.0608, 0.9817, 0.1499], ["O", "2i", 0.0766, 0.4155, 0.7086], ["O", "2i", 0.0926, 0.2832, 0.5242], ["O", "2i", 0.2937, 0.6384, 0.8385], ["O", "2i", 0.2974, 0.3521, 0.3363], ["O", "2i", 0.2995, 0.9035, 0.9827], ["O", "2i", 0.3035, 0.5971, 0.5423], ["O", "2i", 0.3085, 0.67, 0.1655], ["O", "2i", 0.3072, 0.0053, 0.447], ["O", "2i", 0.3804, 0.3151, 0.045], ["O", "2i", 0.4026, 0.2505, 0.6531], ["O", "2i", 0.4886, 0.9621, 0.8039]], "relaxed_in": "r²SCAN", "starting_structure": "a measured one from the Crystallography Open Database"}, "values": {"barrier_eV": 2.76, "path_crosses_the_crystal": "along [1 0 −1]", "hops_calculated_in_DFT": [{"between": "La2 and La3", "length_Å": 3.95, "direction": "along [2 0 −1]", "saddle_above_the_lowest_form_eV": 1.98}, {"between": "La4 and La1", "length_Å": 4.09, "direction": "along [2 1 −1]", "saddle_above_the_lowest_form_eV": 2.07}, {"between": "La4 and La3", "length_Å": 4.13, "saddle_above_the_lowest_form_eV": 2.11}, {"between": "La2 and La4", "length_Å": 4.0, "direction": "along [112]", "saddle_above_the_lowest_form_eV": 2.59}, {"between": "La3 and La1", "length_Å": 4.07, "saddle_above_the_lowest_form_eV": 2.76}, {"between": "La4 and La3", "length_Å": 4.71, "saddle_above_the_lowest_form_eV": 2.95}, {"between": "La3 and La1", "length_Å": 3.86, "saddle_above_the_lowest_form_eV": 3.01}, {"between": "La2 and La4", "length_Å": 4.77, "saddle_above_the_lowest_form_eV": 3.27}, {"between": "La2 and La1", "length_Å": 4.76, "saddle_above_the_lowest_form_eV": 3.34}, {"between": "La2 and La1", "length_Å": 3.99, "saddle_above_the_lowest_form_eV": 3.49}], "energy_above_the_lowest_form_eV": {"La2": 0.0, "La4": 0.13, "La3": 0.21, "La1": 0.64}, "neighbours_of_the_moving_ion": {"at_the_limiting_saddle": "3 O at 2.18 to 2.33 Å, 3 more O at 2.67 to 3.11 Å and 3 Si at 3.19 Å", "nearest_other_atom_there": "O at 3.44 Å", "nearest_O_there_had_they_not_moved": "1.41 to 2.66 Å", "nearest_O_when_it_is_on_its_lattice_site": "9 at 2.44 to 2.83 Å"}, "by_the_learned_potential_alone": {"barrier_without_size_correction_eV": null, "energies_along_the_limiting_hop_without_size_correction_eV": [0.16, 0.48, 1.23, 2.19, 2.85, 2.44, 1.9, 1.07, 0.63], "limiting_hop_bows_by_Å": 0.2}}, "ground_state": {"method": "r²SCAN", "program": "dft", "energy_above_hull_meV_per_atom": 0, "magnetic_order": "none"}, "notes_on_the_results": {"notes": ["As the potential relaxes it in this supercell, without DFT, the vacancy is lowest at La2. It is 0.13 eV higher at La4, 0.16 eV higher at La3 and 0.63 eV higher at La1.", "The barrier isn't corrected for the strain between the defect and its periodic copies, which is often worth 0.1 eV. The potential's correction, from a cell of 264 atoms (13.8 Å), wasn't applied, since its energies shift there against each other by up to 0.81 eV, which is more than strain would explain, so the cell's size may matter more than usual. By a sum over point charges, the charge's interaction with its copies makes the barrier too high by about 1.0 eV divided by the static permittivity, which wasn't calculated.", "For comparison, r²SCAN by the DFT code puts the limiting saddle 2.91 eV above the same form of the vacancy, in the same supercell, where HSE06 has 2.76.", "On the vacancy as r²SCAN had relaxed it, HSE06 found forces of 0.09 eV/Å (rms), and took 1 step, which moved atoms by up to 0.06 Å. On the saddle as r²SCAN had relaxed it, HSE06 found forces of 0.10 eV/Å (rms), and took 1 step, which moved atoms by up to 0.09 Å.", "Of 24 candidate hops, the potential has a finished band for 18. With no correction for the cell's size, it has the limiting hop's top at 2.85 eV. The lowest hops that this calculation left to the potential are one from La2 to La4, of 3.98 Å along [110], with its top at 3.48 eV; one from La4 to La4, of 4.11 Å along [1 1 −1], at 3.60 eV; one from La2 to La4, of 5.00 Å, at 3.85 eV. Those with no finished band include one from La2 to La2, of 5.74 Å, whose roughly relaxed middle lies at 4.98 eV.", "HSE06's barrier was sought only for the easiest path. In the semilocal functional, the easiest path takes 2.91 eV, and joining hops into one network in all three directions takes 3.52 eV, by a calculation that rests partly on structures which only the potential relaxed.", "The potential's own barrier has no value, since the vacancy's forms shift against each other by 0.16 eV between supercells of 88 and 264 atoms. Taken as they stand, its energies give 2.85 eV in this supercell."]}, "run_times": {"this_property": ["HSE06 single point, 29 runs: from 33 s (44 atoms, 4 k-points) to 2.4 min (87 atoms, 1 k-point, charged cell) on 16 vCPUs, summing to 26 min.", "r²SCAN single point (44 atoms, 4 k-points): 4 s on 16 vCPUs (AMD EPYC).", "r²SCAN single point, 39 runs (87 atoms, 1 k-point, charged cell): 14 to 31 s each on 4 vCPUs (AMD EPYC), summing to 16 min.", "The learned potential PET-MAD, relaxations and nudged elastic bands for a vacancy's hops, then single points of the smaller cell in PET-OMat (87 atoms, at least 18 paths, minima and saddles relaxed again with 263 atoms): 30 min on 16 vCPUs (AMD EPYC).", "The learned potential PET-MAD, finite-difference Hessian to precondition DFT's steps, 14 runs (87 atoms): 74 s to 2.2 min each on 4 vCPUs (AMD EPYC), summing to 24 min.", "Together these used 18 vCPU-hours."]}}